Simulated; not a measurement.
{"formula": "Er2RhSi3", "space_group": "P6_3/mmc", "property": "electric field gradients and quadrupole couplings", "method": {"name": "r²SCAN", "program": "our DFT code", "known_error": "In our tests on 74 crystals, 83 quadrupole couplings of various elements lay typically 10% from the measured ones, and within 25% four times in five, though small ones can be far off."}, "notes": ["The gradients are for atoms at rest. Vzz is the tensor's principal value of largest size. A site's number counts its element's sites in the structure's order.", "In our tests on five metals of lanthanides with 4f in the core, each relaxed in both codes, our DFT code's and VASP's gradients at atoms other than the lanthanide and Pt differed by up to a quarter, and small ones and their asymmetries by more.", "The remaining notes are on the crystal's structure and ground state.", "Er is calculated as trivalent, with its 4f electrons held in the core, so their moment and levels are left out. Its PAW file is pslibrary's, regenerated with an added f projector that was set by agreement with VASP."], "caution": "Some of these results are doubtful; see the notes after them.", "values": {"sites": {"Er1": {"Vzz_1e21_V_per_m2": null}, "Er2": {"Vzz_1e21_V_per_m2": null}, "Rh": {"Vzz_1e21_V_per_m2": 9.63, "asymmetry": 0.0, "Vzz_axis": "along c"}, "Si": {"Vzz_1e21_V_per_m2": -1.97, "asymmetry": 0.33}}}, "structure": {"cell": {"a": 8.1, "c": 7.794}, "sites": [["Er", "2b", 0, 0, 0.25], ["Er", "6h", 0.4917, 0.9834, 0.25], ["Rh", "4f", "1/3", "2/3", 0.5321], ["Si", "12k", 0.167, 0.334, 0.5005]], "relaxed_in": "r²SCAN", "starting_structure": "a measured one from the Crystallography Open Database"}, "ground_state": {"method": "r²SCAN", "program": "our DFT code", "energy_above_hull_meV_per_atom": 0, "magnetic_order_without_4f_moments": "none"}, "notes_on_the_results": {"notes": ["In 10²¹ V/m², Vzz comes out as +1.45 (asymmetry 0.00) at Er1 and +12.6 (asymmetry 0.32) at Er2. That isn't given as a value, since the 4f electrons are frozen as a round shell, which leaves out their own gradient.", "By Löwdin's projections, Rh's d orbitals hold 8.46 electrons, and dxy + dx²−y² − (dxz + dyz)/2 − dz² is −0.11, with z along the axis of Vzz. These counts move charge from anions to cations, so they compare only between sites with like neighbours, and to about 0.03 electron. A positive imbalance makes Vzz more positive, but uneven p orbitals, which aren't counted, often outweigh it.", "At Si, a coarser mesh of k-points may change the gradient by up to a quarter, or by 0.04 × 10²¹ V/m² where it is small."]}, "run_times": {"this_property": ["Our DFT code, r²SCAN single point with electric field gradients, 2 runs (24 atoms): 13 s (252 k-points) and 26 s (8×8×8 k-mesh) on 16 vCPUs (AMD EPYC).", "Our DFT code, r²SCAN single point (24 atoms, 252 k-points): 18 s on 16 vCPUs (AMD EPYC).", "Together these used 15 vCPU-minutes."]}}